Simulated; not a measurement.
{"formula": "Mg3Si6P8", "space_group": "P4_332", "property": "point defect", "of": {"defect": "O on P's site", "site": ["P", "24e", 0.1117, 0.1374, 0.3757]}, "method": {"name": "HSE06 supercell at one k-point, with the atoms held where r²SCAN left them after a search in PBEsol, and corrected for its size", "program": "VASP 6.6.1, with our DFT code for the band gap and the permittivities, and pydefect 0.10.1 for the correction"}, "notes": ["Charges from +1 to −1 were calculated, in a supercell of 68 atoms whose images lie 11.3 Å apart. There, at one mean-value k-point, away from Γ, VASP relaxed twelve defect structures with PBEsol, and then, with r²SCAN, the best at each charge that the defect held. A relaxation stops, often at its first step in the second functional, once it is predicted to gain under 4 meV more in the first or 8 meV in the second, and that gain is counted. One that runs out of steps may have up to 50 meV left. The size correction (after Kumagai and Oba) uses a static permittivity of 10.9. Of two sites it is on the one that is lowest at a charge of +1, by 1.69 eV in PBEsol. Its other charges were started only there, and on another site its levels may differ.", "Only the nearest neighbours are listed, so longer bonds may be left out.", "The remaining notes are on the crystal's structure and ground state.", "The gap in r²SCAN is typically 20 to 30% too narrow, by our tests."], "caution": "Some of these results are doubtful; see the notes after them.", "values": {"host_band_gap_eV": 2.69, "stable_charges": [1, -1], "transition_levels": [{"charges": "+1/-1", "above_valence_band_eV": 1.88, "below_conduction_band_eV": 0.81}]}, "structure": {"cell": {"a": 11.287}, "sites": [["Mg", "4a", 0.125, 0.125, 0.125], ["Mg", "8c", 0.4888, 0.4888, 0.4888], ["Si", "24e", 0.049, 0.3198, 0.4205], ["P", "8c", 0.3537, 0.3537, 0.3537], ["P", "24e", 0.1117, 0.1374, 0.3757]], "relaxed_in": "r²SCAN", "starting_structure": "a calculated one from the Open Quantum Materials Database"}, "ground_state": {"method": "r²SCAN", "program": "our DFT code", "energy_above_hull_meV_per_atom": 8, "magnetic_order": "none"}, "notes_on_the_results": {"notes": ["VASP then ran HSE06 on three of the defect's structures and on the perfect cell, with the atoms held. Those are the states that were stable in r²SCAN or might become so, and the hybrid hasn't tested any other charge. The valence-band top is the perfect cell's highest level, moved by r²SCAN's step from its k-point to the true top, and the gap of 2.7 eV is HSE06's by our DFT code.", "As the Fermi level rises through the gap, the defect's charge goes from +1 to −1. (+1/−1) lies 1.88 eV above the valence-band top and 0.81 eV below the conduction-band bottom. It takes more than one electron at once (negative U), and there the charge 0 lies 0.32 eV higher.", "Counting from the valence-band top, the study from r²SCAN's energies, in the same gap, has (+1/−1) at 1.86 eV.", "At a charge of +1, it has 2 Si at 1.77 Å and 1 Mg at 2.17 Å, where P had 2 Si at 2.23 Å and 1 Mg at 2.51 Å, and lies 0.9 Å off the site. At a charge of −1, it has 1 Si at 1.66 Å and 1 Mg at 2.06 Å, where P had 2 Si at 2.23 Å and 1 Mg at 2.51 Å (of which 1 Si is now 2.98 Å away), and lies 0.9 Å off the site, and one Mg atom has moved 0.9 Å towards the defect's site.", "HSE06 often makes so wide a gap too narrow, by a few tenths of an eV or, in the widest, by over 2 eV, so levels may lie further from one edge or both than is given, and one just inside the true gap may be missed."], "on_the_method": {"known_error": "Twenty donors' levels were 0.13 eV from measured ones on average, but the eight deeper than 0.1 eV were 0.3 off and the worst 1.2."}}, "run_times": {"this_property": ["Our DFT code, r²SCAN single point (68 atoms, 2×2×2 k-mesh): 41 s on 4 vCPUs (Intel Xeon).", "Our DFT code, HSE06 single point with band energies (68 atoms, 4 k-points, bands at 3 k-points): 6.2 min on 32 vCPUs (Intel Xeon).", "Our DFT code, r²SCAN single point with band energies (68 atoms, 3×3×3 k-mesh, bands at 4 k-points): 40 s on 16 vCPUs (Intel Xeon).", "Our DFT code, r²SCAN DFPT Γ-point phonons, permittivity and Born charges with their ground state (68 atoms, 3×3×3 k-mesh, further k-points of its own for the field's response): 6.9 min on 16 vCPUs (Intel Xeon).", "pydefect, finite-size charge corrections, 13 runs: 2 to 3 s each on 4 vCPUs (Intel Xeon), summing to 27 s.", "Its runs, timed or not, include those on the perfect crystal, and the semilocal search for the defect's structures."]}}